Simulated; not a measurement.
{"material": "amorphous Ge₂₃Se₃₉Te₃₈", "family": "infrared chalcogenide glasses", "design": {"base": "Se", "second": "Ge", "second_percent": 23, "third": "Te", "third_percent": 38, "fourth": null, "fourth_percent": 0}, "nominal_atomic_percent": {"Ge": 23.0, "Se": 39.0, "Te": 38.0}, "method": "One cell of this glass, which learned potentials quenched from the melt and DFT then relaxed. One cell's values scatter about the glass's. The melts were cooled under a load, which was chosen to bring six trial glasses near their measured densities. So fast a quench leaves more disorder than a real glass has, and the composition may really crystallise or unmix. VASP then calculated the cells in r²SCAN+rVV10 at one k-point, without spin. A cell counts as relaxed if no force is over 0.15 eV/Å. A learned potential proposes how the ions follow a strain or a field, and directions in which it slides are pinned. That can leave one cell's modulus a fifth too high. The moduli are Voigt's averages, an upper bound. Neighbours are counted within 0.4 Å of the sum of their covalent radii but not across four-membered rings, and their means are over the atoms. The mean bond length averages each kind of bond's median. The formation energy is from the elements' crystals and molecules, whose runs had their own cutoff and k-meshes, with no correction. The electrons' responses are plain r²SCAN's. The spectrum is of independent electrons on a finer mesh, with the empty bands raised by HSE06's shift. Tauc's line is fitted where α is 100,000 to 400,000 per cm. The index is at 1550 nm, from that spectrum alone. The index leaves out the defects' absorption, below the Tauc gap or under 0.25 eV in r²SCAN. A nearly gapless cell's index can be a fifth from the others'.", "check_against_measurements": {"summary": "Against measurements on chalcogenide films and glasses, this method's mean error, and its root-mean-square error in a change, were: density 3% low and 4% (32 cases, and 1 with no value); Young's modulus 14% low and 20% (32 cases); index 7% high and 11% (18 cases); dielectric constant κ 4% high and 24% (8 cases, and 2 with no value); Tauc gap 22% low and 29% (27 cases). Over amorphous materials of all sorts, they were 1% high and 2% for 50 bond lengths, and 1% high and 13% for 53 coordination numbers. Between like materials the Tauc gap did no better than predicting no change. There were too few cases to judge dielectric constant κ. No formation energy or thermal conductivity was compared.", "properties": {"density": {"bar": "met", "least_change_taken_as_resolved": "10%"}, "Young's modulus": {"bar": "missed, with an error in a change of 20%, against a bar of 13% and 44% for predicting no change", "least_change_taken_as_resolved": "22%"}, "refractive index": {"bar": "missed, with an error in a change of 11%, against a bar of 3.5% and 22% for predicting no change", "least_change_taken_as_resolved": "13%"}, "mean bond length": {"bar": "missed, with an error in a change of 2.7% among films, against a bar of 2% and 22% for predicting no change", "least_change_taken_as_resolved": "4%"}, "mean coordination number": {"bar": "missed, with an error in a change of 13% (15% among films), against a bar of 10% and 69% for predicting no change", "least_change_taken_as_resolved": "17%"}}, "failed": {"Tauc gap, between like materials": "an error in a change of 29%, against a bar of 9% and 24% for predicting no change"}}, "atoms_in_the_cell": {"Ge": 23, "Se": 39, "Te": 38}, "density_g_per_cm3": 4.875, "youngs_modulus_gpa": 19.017, "mean_coordination": 2.54, "mean_bond_length_angstrom": 2.53, "formation_energy_ev_per_atom": -0.068, "refractive_index": 3.323, "tauc_gap_ev": 0.924, "bulk_modulus_gpa": 14.214, "shear_modulus_gpa": 7.446, "hse06_gap_between_levels_at_gamma_ev": 0.988, "failures": ["It gave no response to a field. The electrons didn't reach self-consistency."], "structure_from_the_learned_potential": {"cubic_cell_side_angstrom": 14.769, "positions_angstrom": {"Ge": [[13.726, 8.306, 2.635], [12.941, 2.624, 12.393], [11.845, 7.122, 8.343], [5.602, 13.853, 9.526], [14.299, 4.458, 3.802], [14.76, 11.144, 4.722], [12.313, 3.222, 1.03], [2.888, 3.105, 4.454], [13.29, 14.667, 14.722], [9.538, 9.972, 1.862], [8.746, 9.092, 12.94], [4.33, 13.505, 13.025], [14.012, 7.716, 5.649], [0.668, 12.292, 13.061], [9.245, 13.739, 2.802], [12.854, 14.11, 3.866], [12.069, 8.541, 14.333], [9.717, 9.501, 9.41], [11.495, 0.836, 9.448], [9.128, 12.869, 8.811], [3.885, 1.981, 7.934], [3.043, 11.218, 10.36], [1.312, 14.764, 5.533]], "Se": [[2.12, 4.431, 13.457], [9.408, 1.377, 8.338], [11.246, 1.019, 0.36], [13.901, 0.912, 5.286], [8.39, 10.806, 7.939], [7.036, 8.004, 11.744], [11.005, 1.453, 11.673], [14.674, 1.48, 13.575], [12.108, 4.397, 13.727], [12.095, 8.298, 4.375], [10.007, 10.545, 11.542], [9.955, 6.732, 6.956], [7.717, 13.537, 10.621], [0.948, 3.868, 5.604], [13.106, 12.869, 13.165], [0.399, 9.586, 6.482], [12.623, 12.059, 5.051], [2.856, 0.813, 3.927], [11.746, 10.38, 1.039], [4.307, 3.654, 6.278], [12.126, 4.301, 4.67], [0.551, 6.773, 3.79], [11.917, 9.488, 8.427], [14.641, 3.426, 1.734], [4.239, 0.177, 11.137], [10.076, 7.357, 13.894], [1.122, 12.607, 10.745], [13.842, 6.196, 7.43], [14.297, 13.86, 1.956], [0.251, 10.281, 2.507], [13.481, 6.992, 0.701], [5.909, 0.75, 7.84], [9.186, 7.875, 2.892], [3.432, 4.287, 2.511], [14.314, 3.451, 10.589], [10.776, 0.472, 3.863], [1.94, 9.172, 9.84], [8.994, 14.298, 6.929], [1.89, 12.538, 4.877]], "Te": [[2.704, 6.772, 12.825], [13.246, 2.466, 8.433], [4.46, 11.861, 8.307], [5.342, 4.873, 10.638], [7.377, 2.943, 2.097], [11.413, 6.219, 10.703], [0.917, 9.785, 13.751], [2.259, 13.682, 14.611], [6.958, 14.672, 3.727], [9.654, 13.48, 0.259], [5.527, 12.754, 2.387], [3.683, 7.372, 0.636], [7.734, 5.052, 0.356], [13.422, 9.23, 12.117], [7.615, 3.323, 10.709], [3.468, 9.638, 3.553], [3.101, 3.348, 9.995], [6.126, 10.421, 3.994], [10.628, 4.519, 2.569], [4.746, 11.002, 12.364], [6.998, 5.472, 4.541], [10.024, 4.09, 7.403], [11.688, 13.003, 9.373], [8.389, 7.23, 9.56], [7.545, 2.236, 13.24], [6.155, 14.507, 14.579], [7.777, 10.702, 0.017], [3.79, 7.865, 6.318], [7.346, 3.764, 6.698], [9.282, 11.429, 3.99], [14.101, 6.533, 11.366], [6.505, 7.829, 6.015], [6.911, 7.374, 1.721], [3.67, 10.166, 0.723], [4.685, 3.415, 13.454], [1.806, 0.472, 8.014], [4.633, 2.163, 1.249], [3.852, 7.658, 9.185]]}}, "structure_relaxed_by_dft": {"cubic_cell_side_angstrom": 14.842, "positions_angstrom": {"Ge": [[13.739, 8.418, 2.709], [12.829, 2.719, 12.46], [11.983, 7.186, 8.495], [5.593, 13.865, 9.611], [14.585, 4.688, 3.791], [14.647, 11.385, 4.704], [12.738, 2.979, 1.169], [3.049, 3.193, 4.238], [13.107, 14.665, 14.737], [9.391, 9.946, 1.839], [8.778, 9.066, 13.071], [4.24, 13.524, 13.108], [14.037, 7.966, 5.748], [0.609, 12.263, 13.223], [9.225, 13.801, 2.88], [12.835, 14.415, 3.858], [12.082, 8.556, 14.463], [9.716, 9.505, 9.543], [11.679, 0.862, 9.433], [9.16, 12.944, 8.924], [3.952, 1.795, 7.727], [2.989, 11.19, 10.504], [1.254, 0.144, 5.255]], "Se": [[2.365, 4.293, 13.498], [9.727, 1.315, 8.048], [10.968, 0.783, 0.112], [13.958, 1.196, 5.18], [8.367, 10.858, 8.131], [7.106, 7.963, 11.832], [10.886, 1.838, 11.433], [14.475, 1.299, 13.438], [12.042, 4.304, 13.987], [12.086, 8.384, 4.437], [10.067, 10.521, 11.681], [10.102, 6.696, 7.105], [7.746, 13.724, 10.681], [1.245, 4.066, 5.527], [13.102, 12.681, 13.384], [0.243, 9.927, 6.549], [12.623, 12.458, 5.207], [2.718, 0.953, 3.574], [11.616, 10.406, 1.036], [4.608, 3.356, 6.059], [12.386, 4.423, 4.649], [0.596, 7.101, 3.926], [11.881, 9.558, 8.481], [0.209, 3.974, 1.661], [4.093, 0.051, 11.143], [10.12, 7.328, 14.012], [1.03, 12.547, 10.885], [14.048, 6.437, 7.547], [14.255, 14.186, 1.94], [0.015, 10.49, 2.503], [13.526, 7.065, 0.795], [5.991, 0.592, 7.868], [9.08, 7.866, 2.888], [3.966, 4.356, 2.46], [14.452, 3.497, 10.798], [10.728, 0.623, 3.758], [1.831, 9.193, 9.957], [9.297, 14.147, 6.884], [1.704, 12.769, 4.495]], "Te": [[2.816, 6.756, 13.348], [13.621, 2.419, 8.584], [4.468, 11.79, 8.475], [5.295, 4.777, 10.313], [7.688, 3.122, 1.805], [11.609, 6.262, 10.877], [0.885, 9.77, 13.974], [2.165, 13.761, 14.685], [6.914, 14.769, 3.644], [9.567, 13.487, 0.284], [5.776, 12.613, 2.333], [3.366, 7.355, 1.285], [7.436, 5.305, 0.232], [13.547, 9.164, 12.264], [7.722, 3.484, 10.445], [3.423, 9.729, 3.926], [3.11, 3.137, 9.762], [6.083, 10.575, 4.305], [10.987, 4.584, 2.502], [4.619, 10.989, 12.563], [7.091, 5.57, 4.725], [10.308, 4.066, 7.225], [11.664, 13.091, 9.711], [8.529, 7.152, 9.762], [7.978, 2.88, 13.142], [6.201, 14.517, 14.441], [7.621, 10.615, 0.001], [3.774, 7.704, 6.607], [7.655, 3.502, 6.527], [9.267, 11.422, 3.978], [14.303, 6.432, 11.539], [6.516, 7.721, 6.36], [6.632, 7.451, 2.063], [3.545, 10.156, 1.101], [4.873, 3.331, 13.332], [1.93, 0.206, 7.736], [4.904, 1.99, 0.94], [3.665, 7.524, 9.451]]}}, "run_times": ["melt and quench on a learned NEP in LAMMPS, and an anneal on PET-MAD-S 1.6, 6 runs (100 atoms): 783 to 805 s each on 4 vCPUs (AMD EPYC).", "r²SCAN+rVV10 relaxation in VASP, 6 runs (100 atoms): 678 to 1,995 s each on 16 vCPUs (AMD EPYC).", "r²SCAN response to a field in VASP, 3 runs (100 atoms): 1,153 to 3,544 s each on 16 vCPUs (AMD EPYC, Intel Xeon).", "r²SCAN+rVV10 force constants in VASP, 3 runs (100 atoms): 870 to 1,087 s each on 16 vCPUs (AMD EPYC).", "r²SCAN+rVV10 elastic constants in VASP, 6 runs (100 atoms): 906 to 1,748 s each on 16 vCPUs (AMD EPYC, Intel Xeon).", "HSE06 levels in VASP, 4 runs (100 atoms): 170 to 290 s each on 16 vCPUs (Intel Xeon).", "r²SCAN optical spectrum in VASP, 4 runs (100 atoms): 424 to 1,065 s each on 16 vCPUs (AMD EPYC, Intel Xeon).", "r²SCAN response to a field in VASP, with no result: 8,743 s on 16 vCPUs (Intel Xeon)."]}